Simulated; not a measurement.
{"formula": "Sr6AuSn2", "space_group": "P2_1/c", "property": "Bader charges", "method": {"name": "r²SCAN, with Bader's analysis of the density", "program": "our DFT code", "known_error": "In our tests on over 100 crystals, our DFT code's and VASP's mean charges of an element differed by 0.01 e in the median, and by about 0.3 e at most, in perchlorates, where our DFT code's match a calculation with all the electrons."}, "notes": ["Sites are numbered by element in the order of the structure's list, and are given only where an element's atoms differ by 0.05 e or more.", "A Bader charge is not an oxidation state: in a salt it's usually smaller, and in an alloy it also counts how the atoms share the space.", "Our own script averages the atoms' charges, and gives any maximum of the density on a bond between two like atoms of a non-metal or metalloid to those atoms.", "Electrons between the atoms, as in an electride, count as an atom's unless the density has a maximum there.", "The values leave out spin–orbit coupling.", "The remaining notes are on the crystal's structure and ground state.", "r²SCAN can give a metal moments that are too large, or that the real one lacks, and can choose the wrong order."], "caution": "The crystal's structure or ground state is in some doubt; see the notes after the results.", "structure": {"cell": {"a": 7.53, "b": 9.001, "c": 13.063, "beta": 124.03}, "sites": [["Sr", "4e", 0.0917, 0.1824, 0.4366], ["Sr", "4e", 0.2815, 0.6709, 0.4374], ["Sr", "4e", 0.3935, 0.0362, 0.2624], ["Au", "2a", 0, 0, 0], ["Sn", "4e", 0.1957, 0.1172, 0.744]], "relaxed_in": "r²SCAN", "starting_structure": "a calculated one from the Alexandria database"}, "values": {"mean_charges_e": {"Sr": 1.13, "Au": -1.76, "Sn": -2.5}, "charges_of_unlike_sites_e": {"Sr1": 1.24, "Sr2": 1.2, "Sr3": 0.95}, "mean_basin_volumes_Å3": {"Sr": 29.6, "Au": 47.8, "Sn": 70.8}}, "ground_state": {"method": "r²SCAN", "program": "our DFT code", "energy_above_hull_meV_per_atom": 106, "magnetic_order": "ferromagnetic", "kind_of_order_is_decided_in_this_method": false}, "notes_on_the_results": {"notes": ["The remaining notes are on the crystal's structure and ground state.", "The magnetic order is undecided, since a rougher run with opposed spins, which are slight within the atomic spheres, ended near or below parallel spins and wasn't followed up."]}, "run_times": {"this_property": ["Our DFT code, r²SCAN single point with Bader charges (18 atoms, 120 k-points, spin-polarised): 33 min on 16 vCPUs (Intel Xeon)."]}}